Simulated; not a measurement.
{"formula": "AuBi2Te", "space_group": "R-3m", "property": "electric field gradients and quadrupole couplings", "method": {"name": "r²SCAN+rVV10", "program": "dft", "known_error": "These runs use's own PAW data, which differ from the ground state's."}, "notes": ["Spin–orbit coupling is left out, which can move the gradients at and beside Au, Bi and Te. In our tests it moved some heavy elements' by next to nothing, and Bi's in Bi₂Se₃ by over half."], "caution": "Some of these results are doubtful; see the notes after them.", "values": {"sites": {"Au": {"Vzz_1e21_V_per_m2": 4.97, "asymmetry": 0.0, "isotope": "197Au", "quadrupole_coupling_size_MHz": 65.7, "highest_NQR_line_MHz": 32.8}, "Bi": {"Vzz_1e21_V_per_m2": 15.6, "asymmetry": 0.0, "Vzz_axis": "along c", "isotope": "209Bi", "quadrupole_coupling_size_MHz": 160, "highest_NQR_line_MHz": 26.6}, "Te": {"Vzz_1e21_V_per_m2": 9.56, "asymmetry": 0.0}}}, "structure": {"cell": {"a": 4.259, "c": 21.869}, "sites": [["Au", "3a", 0, 0, 0], ["Bi", "6c", 0, 0, 0.2634], ["Te", "3b", 0, 0, 0.5]], "relaxed_in": "r²SCAN+rVV10", "starting_structure": "a calculated one from the Alexandria database"}, "ground_state": {"method": "r²SCAN+rVV10", "program": "dft", "energy_above_hull_meV_per_atom": 59, "magnetic_order": "none"}, "notes_on_the_results": {"notes": ["The gradients are for atoms at rest. Vzz is the tensor's principal value of largest size. A coupling is the size of eQVzz/h, for the isotope's tabulated quadrupole moment Q (Stone, IAEA, INDC(NDS)-0833, 2021, and for Bi arXiv:2503.19488).", "By Löwdin's projections in the DFT code, Bi's p orbital along the axis of Vzz holds 0.97 electrons, and the two across it 1.05 each on average. These counts move charge from anions to cations, so they compare only between sites with like neighbours, and to about 0.03 electron. In our tests an imbalance of under 0.2 electron followed the gradient poorly.", "The gradient at Au is less sure than the known error says. Those of linear gold(I) were 11 to 38% too small, and those of square-planar gold(III) up to 1.9 mm/s off, most of all where the measured one is near zero.", "At Au and Te, a coarser mesh of k-points may change the gradient by up to a quarter, or by 0.04 × 10²¹ V/m² where it is small."]}, "run_times": {"this_property": ["r²SCAN+rVV10 single point with electric field gradients (4 atoms, 8,788 k-points): 2.3 min on 4 vCPUs (Intel Xeon).", "r²SCAN+rVV10 single point with electric field gradients on a coarser k-mesh as a check (4 atoms, 4,000 k-points): 60 s on 4 vCPUs (Intel Xeon).", "r²SCAN+rVV10 single point (4 atoms, 2,048 k-points): 29 s on 4 vCPUs (AMD EPYC).", "Together these used 15 vCPU-minutes."]}}